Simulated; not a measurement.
{"step": "Si–Si + HF → Si–F + H–Si", "site": "a vacancy of O", "place": "0.3 Å into the amorphous Si₄O₅N₂ from interface 1, Si(001) under Si₄O₅N₂", "stack": "Si₄O₅N₂ on Si(001)", "series": ["the reactions of one O vacancy (at O224, a vacancy of O) in a stack of Si₄O₅N₂ on Si(001), by the reagent", "the step Si–Si + HF → Si–F + H–Si, at the O vacancy of amorphous Si₄O₅N₂ in a stack of Si₄O₅N₂ on Si(001), by its depth at interface 1, Si(001) under Si₄O₅N₂"], "model": "The clean cell has 236 atoms and is 11.5 × 11.5 Å in the plane. It repeats 18 Å of Si and 11 Å of amorphous Si₄O₅N₂, with no vacuum. In the plane the Si has r²SCAN's lattice constant (a = 5.444 Å). The film is one small, fully bonded network of about 2.4 g/cm³, which stands in for the glass. The channel's atoms with one, two and three bonds to O or N number 4, 4 and 1 at interface 1, and 4, 5 and 3 at interface 2. The cell is one of 48 networks that were annealed by switching bonds under a model of springs, with six H atoms on chosen sorts of site. The learned potential PET-MAD relaxed the lowest, and r²SCAN chose among eight for a low energy, a clean gap, a small field in the channel and a usual density. The cell was aged until 47 anneals and pushes with PET-MAD proposed nothing that r²SCAN put 0.01 eV lower. r²SCAN then relaxed its atoms and its period. A real interface has many local structures, and this is only one.", "method": "Plane-wave PAW DFT in our DFT code, with waves that fade out about a cutoff of 510 eV and end at 561, the one k-point (¼, ¼, ¼) and 0.01 eV of Gaussian smearing. A model of springs sketched routes for this step, with its possible partners and the sides from which they meet. A learned potential followed those, and proposed 3 routes. The meta-GGA r²SCAN took a single point at each one's top, and relaxed the ends of each, with all atoms free in a fixed lattice. It ran a climbing-image nudged elastic band of five inner images on 1 of them. The screened hybrid HSE06 then relaxed that route's ends and band again. The values in the double range-separated hybrid HISS are single points on HSE06's structures. The values in r²SCAN+rVV10 and the GGA RPBE are single points on r²SCAN's structures. The periodic images of each stage's fitted dipole are removed by this study's own model of layered dielectrics. Every functional's start, top and end were solved with a search for lower electronic states. This is one step at one site of one model, and another mechanism can be lower. The energies have no vibrations, tunnelling or temperature.", "known_errors": "Against 10 measured activation energies of H₂'s reaction with dangling bonds and of the H's loss, with zero-point terms, HSE06 was 0.35 eV off on average (16% of their size). That missed our marks, but beat predicting no change between like cases. The others' mean misses were: HISS 0.36 eV (17%), r²SCAN 0.39 eV (18%). At the Si and Ge of a channel, its barriers counted from H₂ in the gas were on average 0.33 eV too low (21%), and its energies to free an H atom 0.48 eV too high (18%). Some of the measured barriers count from H₂ dissolved in the oxide, which could move that first error by 0.1 eV (6%) either way. Those are all in Si, SiGe, SiC or SiO₂, and no other material's, passivant's or step's energy was checked. In 162 cases drawn at random, a wider search from another seed found a top over 0.1 eV lower in r²SCAN for 11, by up to 1.05 eV (65% of its barrier). In 124 cases, VASP's r²SCAN barrier on the same structures differed by 0.01 eV on average (0.9%). A site alone was relaxed once from the clean stack's structure, with no search for lower forms. ", "notes": ["In r²SCAN another route's start, with the reactants placed otherwise, lies 1.02 eV under this one's, so the barrier from there is that much higher."], "conventions": "The reaction energy is the end's less the start's. Each is this route's own local minimum, with the reactants or the products side by side, and their lowest form can lie well under it. Atoms keep their numbers in the clean stack, but for added ones and the site's own H, which follow those, and z runs across the layers. Each near atom is given in one periodic image, so a bond may cross the cell's edge. An IAO charge is an atom's charge in our DFT code's intrinsic atomic orbitals.", "bonds_in_HSE06": {"broken": ["Si110–Si169", "F237–H238"], "formed": ["Si110–H238", "Si169–F237"]}, "barrier_eV": {"HSE06": 0.47, "HISS": 0.47, "r²SCAN": 0.33, "r²SCAN+rVV10": 0.34, "RPBE": 0.36}, "reverse_barrier_eV": {"HSE06": 2.77, "HISS": 3.09, "r²SCAN": 2.69, "r²SCAN+rVV10": 2.66, "RPBE": 2.31}, "reaction_energy_eV": {"HSE06": -2.3, "HISS": -2.62, "r²SCAN": -2.36, "r²SCAN+rVV10": -2.31, "RPBE": -1.95}, "eV over the neutral site alone and HF in the gas": {"start": {"HSE06": 0.92, "HISS": 0.96, "r²SCAN": 0.77, "r²SCAN+rVV10": 0.61, "RPBE": 1.25}, "top": {"HSE06": 1.39, "HISS": 1.43, "r²SCAN": 1.1, "r²SCAN+rVV10": 0.95, "RPBE": 1.61}, "end": {"HSE06": -1.38, "HISS": -1.66, "r²SCAN": -1.59, "r²SCAN+rVV10": -1.71, "RPBE": -0.7}}, "agreement_of_the_functionals": {"spread_of_the_barrier": "0.14 eV, or 30% of HSE06's barrier", "all_give_the_reaction_energy_one_sign": true}, "paths": {"HSE06": {"distance_along_it_angstrom": [0.0, 0.83, 1.67, 2.68, 3.71, 4.76, 5.77], "uncorrected_energy_eV": [0.0, 0.13, 0.47, -0.44, -0.99, -2.01, -2.3], "lengths_angstrom": {"Si110–Si169": [2.55, 2.66, 2.97, 3.26, 3.15, 3.48, 3.57], "Si110–H238": [2.43, 2.1, 1.83, 1.75, 1.55, 1.47, 1.48], "Si169–F237": [2.68, 2.79, 2.67, 2.82, 1.79, 1.61, 1.59], "F237–H238": [0.95, 0.95, 1.27, 2.3, 2.06, 2.14, 2.26]}}, "r²SCAN": {"distance_along_it_angstrom": [0.0, 0.84, 1.6, 2.59, 3.51, 4.57, 5.68], "uncorrected_energy_eV": [0.0, 0.12, 0.33, -0.59, -0.91, -2.0, -2.36], "lengths_angstrom": {"Si110–Si169": [2.55, 2.67, 2.95, 3.24, 3.14, 3.44, 3.56], "Si110–H238": [2.39, 2.09, 1.84, 1.75, 1.58, 1.46, 1.48], "Si169–F237": [2.67, 2.79, 2.67, 2.82, 1.92, 1.62, 1.6], "F237–H238": [0.96, 0.96, 1.25, 2.28, 2.12, 2.12, 2.27]}}}, "hydrogen's_vibrations_in_r²SCAN": {"moving_atoms_with_all_others_held": ["H238"], "harmonic_modes_per_cm": {"start": [349, 394, 3171], "top": ["1016i", 846, 1319], "end": [588, 826, 2215]}, "zero_point_energy_to_add_eV": {"barrier": {"H": -0.108, "D": -0.077}, "reverse_barrier": {"H": -0.091, "D": -0.064}, "reaction_energy": {"H": -0.018, "D": -0.012}}}, "rates": {"about": "Estimates as (kT/h) exp(−barrier/kT), with any zero-point term above, and with no entropy or tunnelling. They are for atoms that already lie as at that end, so the supply of a reactant isn't in them. A barrier under 0.15 eV has none, nor has a path with no top between its ends, or an end that is held or that lies over a dip. The isotope ratio is from the harmonic partition functions of the modes above. An error of 0.1 eV is a factor of 18 at 125 °C, and of 6 at 400 °C.", "forward at 125 °C": {"log10_per_second": {"HSE06": 8.3, "HISS": 8.3, "r²SCAN": 10.1, "r²SCAN+rVV10": 10.0, "RPBE": 9.7}, "spread_in_decades": 1.8, "rate_over_that_with_D_for_every_moving_H": 3.3}, "forward at 400 °C": {"log10_per_second": {"HSE06": 10.4, "HISS": 10.4, "r²SCAN": 11.5, "r²SCAN+rVV10": 11.4, "RPBE": 11.3}, "spread_in_decades": 1.1, "rate_over_that_with_D_for_every_moving_H": 2.2}, "reverse at 125 °C": {"log10_per_second": {"HSE06": -21.0, "HISS": -25.0, "r²SCAN": -20.0, "r²SCAN+rVV10": -19.6, "RPBE": -15.2}, "spread_in_decades": 9.8, "rate_over_that_with_D_for_every_moving_H": 2.4}, "reverse at 400 °C": {"log10_per_second": {"HSE06": -6.9, "HISS": -9.3, "r²SCAN": -6.3, "r²SCAN+rVV10": -6.1, "RPBE": -3.5}, "spread_in_decades": 5.8, "rate_over_that_with_D_for_every_moving_H": 1.8}}, "electrons_in_HSE06": {"gap of Si, eV": 1.13, "start": {"iao_charges": {"F237": -0.44, "H238": 0.44, "Si169": 1.37, "Si110": -0.08}}, "top": {"iao_charges": {"F237": -0.6, "H238": 0.14, "Si169": 1.47, "Si110": 0.05}, "localised orbitals over the valence edge of Si": [{"eV": 1.7, "spin": "both", "filling": 0.0, "largest_shares": {"Si110": 0.12, "Si169": 0.05, "Si109": 0.04, "H238": 0.04}}]}, "end": {"iao_charges": {"F237": -0.55, "H238": -0.11, "Si169": 1.8, "Si110": 0.12}}}, "ends_in_HSE06": {"start": [{"atom": "F237", "bonds_angstrom": {"H238": 0.948}}, {"atom": "H238", "bonds_angstrom": {"F237": 0.948}}, {"atom": "Si169", "bonds_angstrom": {"O223": 1.652, "O206": 1.689, "N129": 1.842, "Si110": 2.553}, "bond_angles_degrees": [97.1, 98.2, 99.6, 113.3, 116.7, 131.9]}, {"atom": "Si110", "bonds_angstrom": {"Si101": 2.427, "Si102": 2.435, "Si109": 2.498, "Si169": 2.553}, "bond_angles_degrees": [99.6, 101.5, 102.9, 108.0, 117.0, 124.9]}], "end": [{"atom": "F237", "bonds_angstrom": {"Si169": 1.594}}, {"atom": "H238", "bonds_angstrom": {"Si110": 1.477}}, {"atom": "Si169", "bonds_angstrom": {"F237": 1.594, "O223": 1.633, "O206": 1.658, "N129": 1.737}, "bond_angles_degrees": [98.7, 102.9, 108.1, 108.5, 114.8, 122.1]}, {"atom": "Si110", "bonds_angstrom": {"H238": 1.477, "Si102": 2.357, "Si101": 2.37, "Si109": 2.38}, "bond_angles_degrees": [95.0, 107.5, 108.3, 108.7, 113.7, 123.2]}]}, "near_atoms_in_HSE06_angstrom": {"start": {"H238": [-0.35, 0.69, -1.25], "F237": [0.33, 1.07, -0.72], "Si169": [0.25, -0.22, 1.62], "Si110": [0.19, -1.57, -0.55], "O223": [1.86, 0.16, 1.61], "N129": [-0.38, 1.45, 2.05], "Si101": [-1.6, -1.06, -2.11], "O206": [-0.24, -1.42, 2.71], "Si102": [2.16, -0.98, -1.86], "Si118": [0.29, 3.03, 1.47], "Si112": [0.2, 3.49, -0.83], "N131": [-3.29, -0.85, 0.64], "Si160": [2.86, 1.45, 1.68], "Si91": [-1.67, 1.0, -3.34], "Si103": [-1.74, 2.97, -2.0], "N139": [1.99, 2.95, 1.79], "Si94": [2.17, 1.03, -3.22], "O203": [-2.7, 0.53, 2.95], "O187": [-3.6, 1.74, 0.62], "Si165": [-3.69, 0.46, 1.62], "O231": [-2.03, -3.12, 1.66], "Si171": [-1.57, 1.66, 3.29], "Si109": [0.16, -4.06, -0.68], "Si176": [-1.13, -2.81, 2.98], "Si104": [2.18, 3.09, -2.01], "Si82": [0.28, 1.04, -4.69], "O222": [0.46, -4.77, 0.77], "Si92": [-1.7, -2.94, -3.49], "Si95": [2.17, -2.73, -3.46], "O191": [-0.24, -4.2, 3.17]}, "top, those over 0.1 Å from the start": {"H238": [0.0, 0.0, 0.0], "F237": [0.21, 1.06, -0.66], "Si169": [0.26, -0.1, 1.75], "Si110": [0.2, -1.64, -0.79], "N129": [-0.37, 1.51, 2.17], "Si112": [0.19, 3.34, -0.8]}, "end, those over 0.1 Å from the start": {"H238": [0.49, -1.74, 0.51], "F237": [-0.66, 0.2, 0.53], "Si169": [0.12, 0.19, 1.93], "Si110": [0.32, -1.91, -0.95], "O223": [1.71, 0.36, 1.62], "N129": [-0.34, 1.77, 2.49], "O206": [-0.3, -1.19, 2.75], "Si102": [2.26, -1.06, -1.99], "Si118": [0.28, 3.18, 1.64], "Si112": [0.2, 3.27, -0.73], "N131": [-3.4, -0.8, 0.63], "Si160": [2.82, 1.56, 1.71], "Si103": [-1.71, 2.84, -1.97], "N139": [2.01, 3.09, 1.8], "O203": [-2.73, 0.7, 2.95], "O187": [-3.67, 1.81, 0.66], "O231": [-2.0, -2.97, 1.65], "Si171": [-1.73, 1.89, 3.47], "Si109": [0.24, -4.29, -0.88], "Si176": [-1.12, -2.65, 2.97], "Si104": [2.18, 2.96, -1.97], "Si95": [2.23, -2.85, -3.54], "O191": [-0.17, -4.01, 3.1]}}, "run_times": ["r²SCAN relaxation in our DFT code (236 atoms): 60 s on 16 vCPUs (AMD EPYC).", "r²SCAN single point with a search for lower states in our DFT code, 5 runs (235 to 237 atoms): 84 to 186 s each on 16 vCPUs (AMD EPYC, Intel Xeon).", "sketches of the reaction's routes from a model of springs: 4 s on 2 vCPUs (AMD EPYC).", "searches for saddles and their ends with a learned potential, and not DFT (237 atoms): 57 s on one shared H100.", "r²SCAN single point in our DFT code, 3 runs (237 atoms): 25 to 38 s each on 16 vCPUs (AMD EPYC, Intel Xeon).", "r²SCAN relaxation of a reaction's end in our DFT code, 7 runs (235 to 237 atoms): 61 to 170 s each on 16 vCPUs (AMD EPYC, Intel Xeon).", "r²SCAN elastic band in our DFT code (237 atoms): 520 s on 16 vCPUs (AMD EPYC).", "HSE06 relaxation in our DFT code (236 atoms): 245 s on 16 vCPUs (AMD EPYC).", "HSE06 single point with a search for lower states in our DFT code, 5 runs (235 to 237 atoms): 26 to 29 s each on one H200.", "HSE06 relaxation of a reaction's end in our DFT code, 3 runs (235 to 237 atoms): 12 to 17 s each on one H200.", "HSE06 elastic band in our DFT code (237 atoms): 79 s on one H200.", "HISS single point with a search for lower states in our DFT code, 5 runs (235 to 237 atoms): 43 to 53 s each on one H200.", "RPBE single point with a search for lower states in our DFT code, 5 runs (235 to 237 atoms): 60 to 127 s each on 16 vCPUs (AMD EPYC, Intel Xeon).", "r²SCAN+rVV10 single point with a search for lower states in our DFT code, 5 runs (235 to 237 atoms): 73 to 316 s each on 16 vCPUs (AMD EPYC, Intel Xeon).", "r²SCAN displacements of hydrogen in our DFT code, 3 runs (237 atoms): 115 to 180 s each on 16 vCPUs (AMD EPYC, Intel Xeon)."]}